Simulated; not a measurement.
{"formula": "ScZnAl", "space_group": "Immm", "property": "optical response and colour of a metal", "method": {"name": "r²SCAN", "program": "dft", "known_error": "In our tests on 21 metals, its reflectance near 633 nm missed the measured one by 4 percentage points in the median, but by 19 to 28 in copper, TiN and AuAl₂, and in an earlier test by 38 in VN."}, "notes": ["The spectrum is that of independent particles, without local fields or spin–orbit coupling. The free electrons' damping isn't calculated, but taken as 0.1 eV. The transitions between bands are smeared by 0.1 eV, and their lifetimes, which would smooth peaks and dips, are left out.", "A reflectance is a flat surface's at normal incidence, and the colour is that of its mirror reflection in daylight. They and ε are means over polarisations. The film is free-standing and has that mean ε, and the sunlight is AM1.5G. The sphere is far smaller than the wavelength, and a value for a range is a mean over photon energy. The dip is the lowest clear local minimum from 390 to 750 nm, and its place is only rough.", "These are the figures of the magnetic order that is given, and can change much with that order. The plasma energy and colour can be far off if the moments are false.", "The lowest plasmon is taken as the first energy at which ε₁ rises through zero with an ε₂ under 2, or under 5 if that zero is sharp. The strongest peak of energy loss can lie far higher. Over 8 eV ε₁ often grazes zero, so the plasmon can be many eV wide, and another zero could have counted. Its energy hasn't been tested against measurement."], "caution": "The crystal's structure or ground state is in some doubt; see the notes after the results.", "values": {"unscreened_plasma_energy_of_free_electrons_eV": 4.85, "least_unscreened_plasma_energy_over_polarisations_eV": 4.67, "polarisation_of_plasmon_and_onset": "none, as they are those of the mean ε", "lowest_plasmon_eV": 14.26, "interband_onset_eV": null, "reflectance_percent": {"450 nm": 38, "550 nm": 46, "633 nm": 51, "650 nm": 52}, "permittivity_at_633_nm": {"ε1": -1.0, "ε2": 13}, "dip_in_reflectance": {"wavelength_nm": 440, "reflectance_percent": 38}, "interband_ε2": {"0.5 eV": 28, "0.75 eV": 21, "1 eV": 21, "1.25 eV": 23, "1.5 eV": 21, "2 eV": 13, "3 eV": 11, "5 eV": 11}, "plasmonic_quality_−ε1/ε2_at_633_nm": 0.08, "colour_CIELAB": {"L*": 74, "a*": 2, "b*": 9, "C*": 9}, "sunlight_absorbed_by_an_opaque_piece_percent": 45, "daylight_through_a_10_nm_film_percent": 36, "width_of_hyperbolic_range_eV": 0.0, "absorption_of_a_small_sphere_in_water_um2_per_um3": {"400 to 700 nm": 18, "700 to 1350 nm": 6.5}, "mean_interband_ε2_from_800_to_2500_nm": 22}, "structure": {"cell": {"a": 4.354, "b": 6.43, "c": 7.596}, "sites": [["Sc", "4g", 0, 0.2516, 0], ["Zn", "4i", 0, 0, 0.3359], ["Al", "4j", 0.5, 0, 0.1697]], "relaxed_in": "r²SCAN", "starting_structure": "a calculated one, made by putting other elements into a structure from the Materials Project or the Crystallography Open Database and relaxing it with the learned potential PET-OMat"}, "ground_state": {"method": "r²SCAN", "program": "dft", "energy_above_hull_meV_per_atom": 22, "magnetic_order": "ferromagnetic", "kind_of_order_is_decided_in_this_method": false}, "notes_on_the_results": {"notes": ["The free electrons' plasma energy is 4.85 eV (4.7 along a, 5.1 along b and 4.8 along c). The mean ε₁ first rises through zero at 2.13 eV, but with an ε₂ of 12 that is too damped to count as a plasmon. The lowest zero that is sharp, or has little loss, is the plasmon at 14.26 eV.", "Up to 8 eV, the mean ε₂ of the transitions between bands has a local peak of 17 at 3.6 eV. It is already over 1 at 0.3 eV, the lowest energy that is looked at, so no onset is given. A clear window, in which it stays under 1 just above the plasmon, is looked for only where the plasmon lies under 5 eV.", "At 633 nm, by axis, ε is 1.9 + 14i along a, −7.5 + 11i along b and 2.5 + 15i along c. Depending on the polarisation, it reflects 45% along a, 62% along b and 46% along c, a contrast of 16 points by the unrounded values.", "Between 0.5 and 5 eV, a small sphere of it in water absorbs with its most prominent peak at 2.40 eV, where its cross-section for each volume is 22 μm² per μm³ and ε is −1.8 + 7.1i for the polarisation that absorbs most. By 5 eV that cross-section has risen further, to 46. The sphere's plasmon needs ε₁ near −3.5 and a small ε₂.", "From 1.75 eV to 2.49 eV, ε₁ is negative for one polarisation and positive for another, and that is the widest of several such stretches. But to count as hyperbolic it has to be larger in size than ε₂ in both, and no such range is 0.05 eV wide. Within that stretch it comes nearest at 2.39 eV, where ε is 3.5 + 13i along a, −2.0 + 7.2i along b and 3.2 + 13i along c.", "The remaining notes are on the crystal's structure and ground state.", "The crystal lies 22 meV per atom above another structure of this formula, one from our own calculations in space group P6_3mc.", "The magnetic order is undecided, since the lowest states are too close to rank with confidence. DFT often gives a metal weak moments that the real one lacks, so this one's may not be real."]}, "run_times": {"this_property": ["r²SCAN single point with independent-particle optics (6 atoms, 864 k-points, 432-point k-mesh for the optics, 69 bands, k·p interpolation between the k-points, spin-polarised): 2.1 min on 4 vCPUs (Intel Xeon)."]}}